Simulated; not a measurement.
{"formula": "K2Te", "space_group": "Fm-3m", "property": "point defect", "of": {"defect": "interstitial Li"}, "method": {"name": "DD-RSH-CAM supercell at one k-point, with the atoms held where r²SCAN+rVV10 left them after a search in PBEsol, and corrected for its size", "program": "VASP 6.6.1, with our DFT code for the band gap and the permittivities, and pydefect 0.10.1 for the correction"}, "notes": ["Charges from +1 to −1 were calculated, in a supercell of 48 atoms whose images lie 14.1 Å apart. There, at one mean-value k-point, away from Γ, VASP relaxed nine defect structures with PBEsol, and then, with r²SCAN+rVV10, the best at each charge that the defect held. A relaxation stops, often at its first step in the second functional, once it is predicted to gain under 4 meV more in the first or 8 meV in the second, and that gain is counted. One that runs out of steps may have up to 50 meV left. The size correction (after Kumagai and Oba) uses a static permittivity of 5.4.", "The remaining notes are on the crystal's structure and ground state.", "The gap in r²SCAN+rVV10 is typically 20 to 30% too narrow, by our tests.", "With spin–orbit coupling a gap in r²SCAN+rVV10 is usually too narrow, so it needn't be nearer the real one than the gap without."], "caution": "Some of these results are doubtful; see the notes after them.", "values": {"stable_charges": null, "transition_levels": null}, "structure": {"cell": {"a": 8.12}, "sites": [["K", "8c", 0.25, 0.25, 0.25], ["Te", "4a", 0, 0, 0]], "relaxed_in": "r²SCAN+rVV10", "starting_structure": "a measured one from the Crystallography Open Database"}, "ground_state": {"method": "r²SCAN+rVV10", "program": "our DFT code", "energy_above_hull_meV_per_atom": 0, "magnetic_order": "none"}, "notes_on_the_results": {"notes": ["VASP then ran DD-RSH-CAM on three of the defect's structures and on the perfect cell, with the atoms held. Those are the states that were stable in r²SCAN or might become so, and the hybrid hasn't tested any other charge. The valence-band top is the perfect cell's highest level, moved by r²SCAN's step from its k-point to the true top, and the gap of 4.2 eV is DD-RSH-CAM's by our DFT code. These values leave out spin–orbit coupling, which narrows the ground state's gap by 0.21 eV. DD-RSH-CAM's share of exact exchange falls from 100% at short range to 31% at long range, which is the inverse of the crystal's electronic permittivity, and is half way between at 0.5 Å.", "Its levels in DD-RSH-CAM aren't settled, since at a charge of −1 a carrier has a wide orbital, which in so small a cell gains up to 0.4 eV too much by exchange with itself.", "Counting from the valence-band top, the study from r²SCAN+rVV10's energies, in HSE06's gap of 3.0 eV, has (+1/0) not settled.", "These further numbers aren't settled. By DD-RSH-CAM's own states, at +1, 0 and −1, (+1/0) lies 0.71 eV below the conduction-band bottom, and (0/−1) lies 0.01 eV below the conduction-band bottom. The energy of an electron in a wide orbital depends on the cell. At its one k-point, the perfect crystal's lowest empty level lies 0.32 eV above the conduction-band bottom, and the electron gains up to 0.42 eV by exchange with itself.", "Another form of this crystal is 1 meV per atom lower, so this one may be unstable to a distortion that this supercell can't hold."], "on_the_method": {"known_error": "This sort of defect wasn't checked systematically, but donors' levels deeper than 0.1 eV were 0.4 eV from measured ones on average, and anion vacancies' 0.2 eV."}}, "run_times": {"this_property": ["Our DFT code, r²SCAN DFPT permittivity and Born charges with their ground state (3 atoms, 5×5×5 k-mesh, further k-points of its own for the field's response): 7 s on 4 vCPUs (AMD EPYC).", "Our DFT code, RPA@r²SCAN dielectric matrix at one q-point with its ground state (3 atoms, 4 k-points, 1,201 empty bands, 150 eV screening cutoff): 8 s on 16 vCPUs (Intel Xeon).", "Our DFT code, DD-RSH-CAM single point (3 atoms, 4×4×4 k-mesh): 6 s on 16 vCPUs (AMD EPYC).", "Our DFT code, DD-RSH-CAM's screened stand-in single point with band energies (3 atoms, 4×4×4 k-mesh, bands at 1 k-point): 6 s on 16 vCPUs (AMD EPYC).", "Our DFT code, r²SCAN single point, 2 runs (3 atoms): 4 s (4×4×4 k-mesh) and 4 s (7×7×7 k-mesh) on 4 vCPUs (AMD EPYC).", "Our DFT code, r²SCAN single point with band energies, 2 runs (3 atoms, 4×4×4 k-mesh): 3 s (bands at 12 k-points) and 4 s (bands at 33 k-points) on 4 vCPUs (AMD EPYC).", "Our DFT code, HSE06 single point with band energies (3 atoms, 4×4×4 k-mesh, bands at 1 k-point): 10 s on 16 vCPUs (AMD EPYC).", "Our DFT code, r²SCAN single point with band energies (3 atoms, 5×5×5 k-mesh, bands at 4 k-points): 5 s on 4 vCPUs (AMD EPYC).", "Our DFT code, r²SCAN DFPT Γ-point phonons, permittivity and Born charges with their ground state (3 atoms, 5×5×5 k-mesh, further k-points of its own for the field's response): 17 s on 4 vCPUs (AMD EPYC).", "pydefect, finite-size charge corrections, 14 runs: 2 to 3 s each on 4 vCPUs, summing to 29 s.", "Its runs, timed or not, include those on the perfect crystal, and the semilocal search for the defect's structures."]}}